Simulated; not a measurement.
{"material": "amorphous SiO₂/largely crystalline HfO₂ with an oxide layer of 50% Ti and 50% U", "family": "dipole layers between amorphous silica and largely crystalline hafnia", "design": {"dopant": "U", "codopant": "Ti", "share": 50}, "added_cations_1e14_per_cm2": {"Ti": 3.63, "U": 3.63}, "method": "Learned potentials made this structure. NEP89 quenched the two films, and PET-MAD relaxed them, and then, with every mass set to 25 u, melted the middle of the stack at 5000 K, held it at 3200 K for 4.5 ps, cooled it to 1400 K in 9 ps and then to 100 K, and relaxed it. r²SCAN at 500 eV (PAW, Γ point, dipole correction) then relaxed it for up to 12 steps, towards 0.12 eV/Å. Atoms tagged 0 stayed where the potentials put them, and those tagged 2 moved as one body. The undoped stacks' and crystalline oxides' values were calculated beforehand in the DFT code, with the same PAW files. A threshold shift is the vacuum step of a blank, which is the same stack with a layer of HfO₂, less this stack's.", "check_against_measurements": "This method missed its check: for six elements, differences between mean shifts were 0.32 V off, where 0.25 was allowed and predicting no change gives 0.44. That supports a large change's direction, and not its size. The other quantities are unchecked. Measured with Ti alone, in other stacks: about +0.25 V for 1 nm of its oxide (Maeng et al., Applied Physics Letters 96, 082905, 2010). No measured shift was compared for U.", "limits": "There is no silicon channel, gate metal or fixed charge, and the layer was put at the interface by hand. The potentials have no explicit long-range electrostatics. PET-MAD's energies favour large dipoles more than r²SCAN's do, so it probably exaggerates differences between layers. The slab's free faces can set its gap. The melt's height is fixed by an assumed volume for each oxide, which the added thickness mostly repeats.", "note": "This is one small glass. Its step scatters from glass to glass by 0.6 to 1.2 V, depending on the layer, so only the mean of many is a prediction. A state's shares are as the DFT code divides it among the atoms, and another division would give other shares.", "zero_of_the_shifts": "The blank only adds HfO₂ to HfO₂, which should shift nothing, yet its vacuum step lies 0.26 ± 0.05 V from that of the stack with no layer, for an unknown cause. So the zero of these shifts is unsure by about that much, and those from the blank were mostly more negative than the measured ones. This layer's mean shift is negative from the blank and positive from the stack with no layer, so the calculation doesn't show which way it moves a threshold.", "threshold_shift_of_all_cells_V": {"mean": -0.193, "standard_error": 0.068, "cells": 116, "mean_from_the_stack_with_no_layer": 0.072}, "r2SCAN": {"vacuum_step_hafnia_less_silica_eV": -1.894, "slab_gap_eV": 1.353, "highest_filled_state_shares": {"Si": 0.01, "O": 0.74, "Hf": 0.01, "U": 0.22, "Ti": 0.02}, "lowest_empty_state_shares": {"Si": 0.0, "O": 0.12, "Hf": 0.0, "U": 0.87, "Ti": 0.01}, "threshold_shift_V": -0.023, "largest_force_left_eV_per_angstrom": 0.12, "dopants": {"Ti": {"effective_coordination_number": 4.08, "oxygen_bond_angstrom": 1.837, "share_of_its_oxygens_on_Si": 0.38, "share_of_its_oxygens_on_Hf": 0.38}, "U": {"effective_coordination_number": 5.79, "oxygen_bond_angstrom": 2.095, "share_of_its_oxygens_on_Si": 0.12, "share_of_its_oxygens_on_Hf": 0.73}}, "Si_O_Si_bridges": 43, "oxygens_on_one_Si": 10, "O_O_bonds": 0}, "structure_from_the_learned_potentials": {"cell_angstrom": [10.5, 10.5, 30.0], "elements": "Si Si O O Si O Si O O O O O Si O O O Si O O O O Si O O Si O O O O O Si O O O O O O Si O O Si O O O Si O O O O O O Si O Si O O O Si O Si Si O Si Si Si Si Si O Si O Si O O O O Hf O Hf O O Hf O O Hf Hf Hf O Hf Hf O Hf O O O O O O O O Hf Hf O O O Hf Hf O Hf O O O O O Hf O O Hf Hf O O O Hf O O O O O Hf O O O Hf Hf O O O O Hf Hf Hf O O O O O O O U U O O O O O Ti O O O O Ti O U O O Ti O Ti O O O O U", "tags": "1110110010101001010011110011100110001110111001110010000001111010000001102221222211111211211112222121222122122211211222111121112111222122112121211111111111111111111111111111", "positions_angstrom": [[0.678, 8.166, 10.567], [5.06, 4.382, 12.031], [9.673, 7.848, 10.036], [8.092, 8.083, 7.946], [0.316, 3.107, 9.213], [0.045, 0.92, 13.885], [3.524, 4.917, 7.971], [3.116, 3.634, 7.027], [1.52, 9.439, 10.003], [4.098, 6.416, 5.479], [4.758, 4.528, 16.692], [0.769, 2.7, 6.05], [1.33, 3.336, 15.102], [2.774, 8.664, 6.449], [2.64, 6.227, 7.612], [7.596, 1.304, 9.936], [5.498, 5.743, 6.111], [0.635, 4.698, 9.274], [1.29, 6.825, 5.523], [4.812, 10.078, 6.043], [4.03, 8.624, 10.489], [1.801, 5.321, 10.222], [10.397, 3.228, 15.882], [3.385, 0.68, 10.865], [6.309, 0.128, 6.237], [5.06, 5.32, 7.618], [5.137, 7.962, 12.674], [0.406, 8.435, 12.147], [3.211, 4.787, 9.564], [6.863, 2.955, 7.681], [2.055, 2.389, 7.006], [5.153, 2.029, 9.438], [6.994, 7.293, 20.744], [10.346, 6.828, 7.864], [1.585, 2.335, 8.564], [8.13, 5.674, 8.958], [1.344, 3.018, 13.498], [7.16, 0.409, 11.27], [5.847, 1.19, 11.861], [6.619, 6.899, 6.055], [0.563, 3.469, 12.153], [0.262, 2.595, 10.769], [6.141, 7.021, 10.285], [3.594, 10.123, 8.478], [2.75, 7.057, 6.218], [8.19, 5.884, 11.567], [6.137, 4.518, 10.783], [6.555, 9.452, 10.85], [6.418, 1.572, 5.478], [9.166, 7.465, 5.623], [9.588, 3.868, 12.657], [3.431, 10.082, 6.872], [10.021, 4.987, 6.113], [7.791, 7.989, 6.338], [2.642, 0.963, 6.508], [6.151, 4.342, 5.504], [6.517, 0.387, 7.822], [4.061, 6.918, 13.334], [4.504, 6.42, 14.835], [3.102, 9.844, 9.98], [4.617, 1.737, 10.956], [9.66, 3.036, 8.033], [7.138, 5.742, 10.356], [9.029, 7.041, 8.785], [10.364, 6.546, 6.253], [6.956, 3.012, 6.047], [6.589, 1.735, 8.708], [8.534, 3.008, 5.651], [9.867, 3.431, 6.458], [1.666, 6.911, 10.325], [5.492, 8.271, 11.098], [7.341, 9.453, 5.785], [5.962, 7.298, 24.516], [8.354, 9.047, 22.509], [3.154, 0.297, 24.463], [2.932, 5.445, 20.385], [5.633, 2.048, 22.705], [9.771, 0.294, 22.994], [5.961, 0.298, 24.516], [3.105, 9.048, 22.506], [5.54, 7.308, 19.355], [9.44, 9.214, 18.78], [6.719, 5.645, 18.863], [2.914, 2.13, 20.396], [8.547, 7.557, 15.362], [7.106, 9.047, 24.093], [1.739, 0.365, 20.469], [8.044, 1.915, 20.391], [4.52, 7.298, 22.989], [4.154, 5.795, 18.763], [2.757, 9.012, 20.405], [6.672, 8.936, 18.787], [6.972, 0.198, 20.601], [5.633, 5.547, 22.704], [3.104, 2.049, 22.507], [0.712, 0.294, 24.519], [3.104, 5.551, 22.507], [2.482, 2.399, 15.782], [8.402, 3.798, 24.468], [8.181, 5.558, 20.391], [1.858, 5.545, 24.094], [5.961, 3.799, 24.518], [0.382, 9.046, 22.706], [9.983, 6.424, 13.987], [7.107, 5.547, 24.094], [1.857, 2.045, 24.094], [7.363, 6.612, 13.975], [7.106, 2.046, 24.094], [0.712, 3.796, 24.522], [3.153, 3.797, 24.462], [9.509, 7.298, 20.711], [1.372, 9.021, 18.935], [8.354, 2.048, 22.51], [2.892, 5.586, 16.91], [1.69, 5.06, 18.497], [3.154, 7.298, 24.465], [9.77, 7.295, 22.994], [4.521, 3.798, 22.99], [4.254, 0.404, 20.707], [9.494, 3.802, 20.914], [4.282, 3.843, 20.837], [0.255, 0.328, 18.955], [0.382, 5.545, 22.707], [9.503, 0.298, 20.847], [6.506, 1.839, 18.827], [4.228, 7.196, 20.933], [0.381, 2.046, 22.709], [5.439, 0.046, 19.026], [1.718, 7.106, 20.334], [4.144, 3.097, 11.691], [0.714, 7.295, 24.519], [1.858, 9.044, 24.093], [9.77, 3.795, 22.995], [3.963, 2.67, 18.641], [8.403, 7.298, 24.469], [8.403, 0.296, 24.467], [7.037, 3.744, 20.374], [8.174, 9.046, 20.344], [4.521, 0.299, 22.991], [0.239, 3.712, 19.293], [5.632, 9.048, 22.703], [9.473, 2.09, 18.929], [8.354, 5.549, 22.509], [10.257, 8.785, 14.842], [1.558, 2.174, 18.754], [2.568, 7.494, 13.581], [8.32, 0.182, 12.334], [6.279, 5.251, 15.264], [0.339, 7.286, 18.594], [1.277, 0.286, 17.189], [9.684, 7.178, 17.025], [6.981, 6.653, 16.452], [9.607, 5.383, 18.916], [7.676, 9.325, 15.056], [0.76, 7.759, 13.734], [1.477, 4.74, 11.691], [4.236, 0.467, 17.46], [4.093, 5.671, 12.266], [8.213, 4.535, 14.927], [2.669, 1.377, 17.246], [7.93, 2.067, 14.522], [8.982, 0.217, 14.413], [1.875, 4.844, 15.428], [9.002, 0.981, 16.425], [8.59, 2.732, 16.035], [4.163, 8.841, 19.037], [8.705, 5.317, 13.227], [5.857, 4.243, 13.47], [7.137, 3.62, 17.048], [1.682, 3.794, 20.74], [1.897, 7.245, 17.147], [5.712, 3.787, 18.599]]}, "structure_after_r2SCAN": {"cell_angstrom": [10.5, 10.5, 30.0], "elements": "Si Si O O Si O Si O O O O O Si O O O Si O O O O Si O O Si O O O O O Si O O O O O O Si O O Si O O O Si O O O O O O Si O Si O O O Si O Si Si O Si Si Si Si Si O Si O Si O O O O Hf O Hf O O Hf O O Hf Hf Hf O Hf Hf O Hf O O O O O O O O Hf Hf O O O Hf Hf O Hf O O O O O Hf O O Hf Hf O O O Hf O O O O O Hf O O O Hf Hf O O O O Hf Hf Hf O O O O O O O U U O O O O O Ti O O O O Ti O U O O Ti O Ti O O O O U", "tags": "1110110010101001010011110011100110001110111001110010000001111010000001102221222211111211211112222121222122122211211222111121112111222122112121211111111111111111111111111111", "positions_angstrom": [[0.683, 8.126, 10.618], [5.156, 4.298, 11.957], [9.683, 7.823, 10.058], [8.092, 8.083, 7.946], [0.31, 3.088, 9.192], [0.292, 0.519, 13.579], [3.524, 4.917, 7.971], [3.116, 3.634, 7.027], [1.542, 9.373, 10.027], [4.098, 6.416, 5.479], [5.13, 4.036, 16.23], [0.769, 2.7, 6.05], [1.797, 2.934, 14.837], [2.774, 8.664, 6.449], [2.64, 6.227, 7.612], [7.624, 1.323, 9.906], [5.498, 5.743, 6.111], [0.627, 4.678, 9.318], [1.29, 6.825, 5.523], [4.812, 10.078, 6.043], [4.029, 8.527, 10.473], [1.83, 5.269, 10.237], [10.939, 2.926, 15.758], [3.431, 0.589, 10.892], [6.309, 0.128, 6.237], [5.06, 5.32, 7.618], [5.247, 7.932, 12.666], [0.44, 8.405, 12.212], [3.237, 4.786, 9.561], [6.863, 2.955, 7.681], [2.055, 2.389, 7.006], [5.15, 1.986, 9.439], [7.718, 6.876, 20.1], [10.346, 6.828, 7.864], [1.585, 2.335, 8.564], [8.13, 5.674, 8.958], [1.58, 2.628, 13.26], [7.168, 0.371, 11.179], [5.9, 1.161, 11.848], [6.619, 6.899, 6.055], [0.738, 3.282, 12.066], [0.261, 2.492, 10.71], [6.217, 6.982, 10.332], [3.594, 10.123, 8.478], [2.75, 7.057, 6.218], [8.267, 5.747, 11.542], [6.176, 4.45, 10.677], [6.485, 9.467, 10.718], [6.418, 1.572, 5.478], [9.166, 7.465, 5.623], [9.842, 3.778, 12.685], [3.431, 10.082, 6.872], [10.021, 4.987, 6.113], [7.791, 7.989, 6.338], [2.642, 0.963, 6.508], [6.151, 4.342, 5.504], [6.517, 0.387, 7.822], [4.218, 6.851, 13.324], [4.654, 6.268, 14.826], [3.125, 9.778, 9.974], [4.639, 1.67, 10.958], [9.66, 3.036, 8.033], [7.181, 5.686, 10.341], [9.029, 7.041, 8.785], [10.364, 6.546, 6.253], [6.956, 3.012, 6.047], [6.589, 1.735, 8.708], [8.534, 3.008, 5.651], [9.867, 3.431, 6.458], [1.644, 6.843, 10.434], [5.512, 8.24, 11.065], [7.341, 9.453, 5.785], [6.703, 6.831, 24.025], [9.095, 8.58, 22.018], [3.895, -0.17, 23.973], [3.59, 5.094, 19.888], [6.374, 1.58, 22.214], [10.512, -0.173, 22.503], [6.702, -0.169, 24.026], [3.846, 8.581, 22.016], [6.27, 6.909, 18.646], [10.101, 8.811, 18.328], [7.27, 5.048, 18.571], [3.55, 1.622, 19.939], [8.695, 7.394, 15.402], [7.846, 8.58, 23.603], [2.43, -0.097, 20.013], [8.783, 1.436, 19.939], [5.261, 6.83, 22.499], [4.714, 5.463, 18.192], [3.486, 8.515, 19.934], [7.359, 8.627, 18.251], [7.647, -0.23, 20.168], [6.374, 5.08, 22.213], [3.845, 1.581, 22.016], [1.453, -0.173, 24.029], [3.845, 5.084, 22.016], [2.984, 1.942, 15.342], [9.143, 3.331, 23.977], [8.825, 5.052, 19.947], [2.598, 5.077, 23.604], [6.702, 3.331, 24.027], [1.123, 8.579, 22.216], [10.131, 6.38, 13.932], [7.848, 5.08, 23.604], [2.598, 1.578, 23.604], [7.48, 6.417, 14.005], [7.847, 1.579, 23.604], [1.453, 3.328, 24.032], [3.893, 3.33, 23.972], [10.224, 6.833, 20.195], [2.018, 8.524, 18.543], [9.095, 1.581, 22.019], [3.38, 5.408, 16.408], [2.257, 4.789, 18.084], [3.895, 6.831, 23.975], [10.51, 6.828, 22.504], [5.262, 3.331, 22.499], [4.943, -0.085, 20.221], [10.231, 3.327, 20.434], [5.031, 3.412, 20.261], [0.972, -0.131, 18.505], [1.123, 5.078, 22.217], [10.213, -0.167, 20.382], [7.245, 1.4, 18.392], [4.977, 6.751, 20.398], [1.122, 1.578, 22.219], [6.05, -0.335, 18.463], [2.401, 6.686, 19.984], [4.182, 3.046, 11.677], [1.454, 6.828, 24.028], [2.599, 8.577, 23.603], [10.51, 3.328, 22.504], [4.714, 1.919, 18.248], [9.144, 6.83, 23.978], [9.144, -0.171, 23.976], [7.736, 3.225, 20.052], [8.801, 8.65, 19.872], [5.262, -0.168, 22.501], [0.932, 3.267, 18.781], [6.373, 8.581, 22.213], [10.198, 1.618, 18.483], [9.095, 5.082, 22.019], [10.421, 8.632, 14.944], [2.266, 1.713, 18.246], [2.734, 7.438, 13.571], [8.358, 0.024, 12.165], [6.528, 4.971, 15.155], [0.833, 6.854, 18.235], [1.963, -0.24, 16.735], [9.876, 6.749, 16.876], [7.028, 6.508, 16.507], [10.175, 4.859, 18.457], [7.857, 9.128, 14.929], [0.929, 7.7, 13.772], [1.636, 4.576, 11.674], [4.922, -0.057, 16.828], [4.244, 5.605, 12.27], [8.546, 4.433, 14.864], [3.341, 0.858, 16.732], [8.41, 1.958, 14.216], [9.193, -0.056, 14.153], [2.423, 4.42, 15.073], [9.322, 0.763, 16.122], [9.068, 2.518, 15.744], [4.832, 8.4, 18.492], [8.934, 5.214, 13.146], [6.084, 4.108, 13.306], [7.523, 3.26, 16.737], [2.421, 3.35, 20.211], [2.055, 6.881, 16.566], [6.287, 3.26, 18.379]]}, "run_times": ["melt and quench of 2 cells with the learned potential PET-MAD, 64 runs (172 atoms): 2,239 to 7,518 s each on 4 vCPUs (AMD EPYC, Intel Xeon).", "r²SCAN relaxation, 127 runs (172 atoms): 419 to 7,161 s each on 16 vCPUs (AMD EPYC, Intel Xeon).", "HSE06 single point, 3 runs (172 atoms): 728 to 854 s each on 16 vCPUs (AMD EPYC)."]}